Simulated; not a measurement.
{"fragment": "Cu(Me-amd)", "formula": "CuC4H9N2", "abbreviations": {"Me-amd": "N,N'-dimethylacetamidinate, C4H9N2"}, "face": "η₂-CuAl(001)", "about": "Part of a network of reactions for the thermal atomic layer deposition of CuAl on itself. The slab was cut from the crystal at rev-vdW-DF2's lattice (a = 12.064, b = 4.085, c = 6.914 Å), and is 11.3 Å thick, with its lowest 70% of atoms held and Al and Cu outermost. That cell is monoclinic, with β = 124.9°. In rev-vdW-DF2 it had the lowest surface energy of 43 endings of 6 low-index faces that aren't polar, each in its smallest cell, at chemical potentials midway between those of the film's equilibria with its two neighbouring solids. In rev-vdW-DF2's tests of this slab with Cl, CO and an adatom, a finer k-mesh than the energies' moved an energy of adsorption by up to 0.02 eV (1.6%), a wider cell (where the site was the same) by 0.01 eV (1.1%), and more held layers by 0.05 eV (3.6%), where the percentages are of those energies' mean size. The film is taken to be this form of the crystal, though it may grow in another, or be amorphous.", "method": "Plane-wave PAW DFT. rev-vdW-DF2 made the structures and vibrations, from starts that learned potentials proposed, and r²SCAN+rVV10, optB88-vdW and RPBE are single points on those structures. optB88-vdW is close kin to rev-vdW-DF2, so their agreement shows little, and RPBE has no dispersion, so it binds large fragments too weakly. A star marks what is adsorbed. Each fragment is alone in its cell on a clean face, where a film that grows is crowded and rough. Energies are electronic, with no zero-point energy unless they say so. The slab is Al60Cu55, with its lowest 80 atoms held, in a cell of 1.23 nm² by 30 Å, with a dipole correction. Its k-mesh is 2×2 shifted for structures and 3×3 shifted for energies, which are extrapolated from a Gaussian smearing of 0.2 eV. Each energy had a search for lower electronic states. rev-vdW-DF2's also tested for a magnet, and the other methods have spin only where it found one. Free molecules and solids were relaxed in rev-vdW-DF2 too, in cells and meshes of their own, and each method has one cutoff for them and the slab. Atoms count as bonded within 1.22 times the sum of their covalent radii plus 0.1 Å, and hollows of different stacking aren't told apart. Wavenumbers are with the slab held still, so by the reduced mass the stretch of a bond to one of its atoms is too low, by up to about half where that atom is much the lighter.", "search": "The learned potential PET-MAD relaxed 112 starts, which were made by bringing the free molecule down onto the face, and as that could put its centre on the slab, 72 more that were docked. It then tried 96 changes to the lowest. Another learned potential relaxed 144 more starts. DFT relaxed 2 of the proposed structures.", "known_errors": ["Against 9 binding energies of H, O and small molecules on Ru, Rh and Ir, derived from measurements, the mean absolute error was 0.33 eV (29% of the mean size) in rev-vdW-DF2, 0.49 (43%) in r²SCAN+rVV10, 0.33 (29%) in optB88-vdW and 0.29 (25%) in RPBE. In rev-vdW-DF2, all of them were too strong. RPBE's error is mostly that of NH₃ and two alkanes, which it binds too weakly or not at all. In rev-vdW-DF2, 7 differences between them of over 0.2 eV (0.61 on average) were 25% off, and 100% had the right sign. So rev-vdW-DF2 missed our pass mark (0.2 eV and 25%, with differences under 50% off and 85% right in sign). Trends between faces are barely tested. No measured case had a halogen, a precursor or a large ligand, or was on Mo or a compound.", "In all 26 whole reactions that were checked against tabulated enthalpies (of metal halides, carbonyls and RuO₄), all four methods put the way from the gaseous precursor to the film too far uphill, by a mean 1.6 to 1.9 eV a molecule (47% to 57% of the mean size). Their spread doesn't show this error, and how it's shared among the steps is unknown.", "A random 75 early fragments were searched again, about three times as hard and from another seed. In rev-vdW-DF2 that found a state over 0.1 eV lower (3% of a mean formation energy) in 6 of them, by at most 0.8 eV. The larger ones among them had had about 50 to 65 starts on PET-MAD, where later ones have 112."], "first_starts_that_became_something_else_on_PET-MAD": {"Cu* + Me-amd*": 2}, "adsorption_energy_eV": {"reaction": "Cu(Me-amd)(g) → Cu(Me-amd)*", "rev-vdW-DF2": -4.51, "r²SCAN+rVV10": -4.96, "optB88-vdW": -4.6, "RPBE": -3.09, "range": "1.87 eV, 44% of their mean size (0.45 eV without RPBE)", "signs": "agree"}, "formation_energy_eV": {"reaction": "Cu(solid) + 4 CH4(g) + 2 NH3(g) → Cu(Me-amd)* + 6.5 H2(g)", "rev-vdW-DF2": 3.0, "r²SCAN+rVV10": 3.55, "optB88-vdW": 2.8, "RPBE": 4.88, "range": "2.08 eV, 58% of their mean size (0.75 eV without RPBE)", "signs": "agree"}, "desorption": {"about": "Whole, by detailed balance with an ideal gas, assuming that every collision sticks with no barrier, on 15 sites a nm². It may react sooner. The adsorbate's atoms vibrate harmonically on a rigid slab, with imaginary modes and those under 50 cm⁻¹ raised to that, which understates the entropy of what is loosely bound.", "°C": [200, 300, 400], "rev-vdW-DF2_zero_point_change_on_adsorbing_eV": 0.1, "free_energy_of_adsorption_at_10_Pa_eV": {"rev-vdW-DF2": [-2.89, -2.57, -2.25], "r²SCAN+rVV10": [-3.34, -3.02, -2.7], "optB88-vdW": [-2.98, -2.66, -2.34], "RPBE": [-1.46, -1.14, -0.82]}, "log10_rate_constant_per_s": {"rev-vdW-DF2": [-26.9, -18.8, -13.1], "r²SCAN+rVV10": [-31.8, -22.8, -16.5], "optB88-vdW": [-27.9, -19.6, -13.8], "RPBE": [-11.8, -6.3, -2.4], "range": [20.0, 16.5, 14.1], "range_without_RPBE": [4.9, 4.0, 3.4]}}, "in_rev-vdW-DF2": {"bonded": "Cu to 3 Al and 2 Cu; N to 1 Al (×2)", "bonds_to_the_slab_Å": {"Cu1–Al(s)": [2.33, 2.64, 2.65], "Cu1–Cu(s)": [2.44, 2.5], "N6–Al(s)": [2.11], "N12–Al(s)": [2.02]}, "own_bonds_Å": {"Cu1–N6": 2.0, "C2–N6": 1.48, "N6–C7": 1.38, "C7–C8": 1.5, "C7–N12": 1.33, "N12–C13": 1.47}, "bader_charge_e": -1.23, "bader_charges_e": {"Cu1": -0.36, "C2": 0.3, "N6": -1.29, "C7": 0.97, "C8": 0.01, "N12": -1.34, "C13": 0.3}, "work_function_eV": {"clean": 4.09, "with_it": 3.14}, "d_band_centre_of_the_bonded_atoms_when_clean_eV": -3.59, "largest_move_of_a_slab_atom_Å": 0.37, "wavenumbers_cm-1": "61 77 95 100 121 133 139 184 206 224 233 250 275 330 355 422 522 553 603 805 945 999 1014 1077 1092 1108 1115 1137 1311 1350 1380 1405 1407 1424 1434 1438 1442 1459 1502 2898 2912 2940 2969 2974 2996 3011 3020 3058", "poses_and_their_eV_above_it_on_the_structures_mesh": [["Cu to 3 Al and 2 Cu; N to 1 Al (×2)", 0.0], ["Cu to 3 Al and 2 Cu; N to 1 Al", 0.24]], "structure_Å": "Cu1 0.00 0.00 1.22; C2 1.02 2.18 2.99; H3 0.12 2.63 2.56; H4 0.78 1.81 4.00; H5 1.78 2.97 3.06; N6 1.44 1.08 2.09; C7 2.40 0.22 2.58; C8 3.27 0.68 3.72; H9 4.28 0.26 3.63; H10 2.86 0.37 4.69; H11 3.36 1.78 3.73; N12 2.55 -0.98 2.06; C13 3.48 -1.90 2.74; H14 3.31 -2.91 2.35; H15 4.54 -1.65 2.54; H16 3.31 -1.91 3.83; Cu(s) 0.36 -0.15 -1.26; Al(s) 1.58 1.83 0.13; Cu(s) -0.77 -2.00 0.03; Al(s) -1.96 0.22 -0.03; Al(s) 1.81 -1.69 0.31"}, "run_times": ["a search for a fragment's poses with the learned potential PET-MAD (131 atoms): 2,668 s on 16 vCPUs (Intel Xeon).", "relaxations with a learned potential, and not DFT (131 atoms): 17 s on one shared H100.", "rev-vdW-DF2 relaxation of a slab, 3 runs (115 to 131 atoms): 109 to 330 s each on 16 vCPUs (AMD EPYC, Intel Xeon).", "rev-vdW-DF2 single point on a slab, with a search for lower electronic states, 3 runs (115 to 131 atoms): 36 to 825 s each on 16 vCPUs (AMD EPYC).", "r²SCAN+rVV10 single point on a slab, with a search for lower electronic states, 2 runs (115 to 131 atoms): 228 to 249 s each on 16 vCPUs (AMD EPYC).", "optB88-vdW single point on a slab, with a search for lower electronic states, 2 runs (115 to 131 atoms): 108 to 135 s each on 16 vCPUs (Intel Xeon).", "RPBE single point on a slab, with a search for lower electronic states, 2 runs (115 to 131 atoms): 85 to 108 s each on 16 vCPUs (AMD EPYC, Intel Xeon).", "rev-vdW-DF2 force constants of an adsorbate by finite differences in the DFT code, 3 runs (131 atoms): 1,142 to 2,333 s each on 16 vCPUs (AMD EPYC, Intel Xeon)."]}